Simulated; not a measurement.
{"formula": "MnV2O4", "space_group": "Fd-3m", "property": "the elastic constants, and the bulk, shear and Young's moduli", "method": {"name": "small strains, starting from the crystal as relaxed in r²SCAN", "program": "our DFT code", "run_in": "r²SCAN", "as_run": ["Our DFT code strained the relaxed crystal, in r²SCAN."], "in_general": "The cell is strained slightly along each independent direction, its atoms are relaxed, and the elastic constants are read from the stresses, in the ground state's own method and magnetic order. The moduli are Hill's means for a dense polycrystal at 0 K. They say how a perfect crystal gives at first, and nothing of when it yields or breaks. Our DFT code, VASP or ABINIT gives the forces and stresses, and our own scripts fit the constants to them. Outside our DFT code they also relax the atoms, and they correct VASP's stress for its cutoff."}, "notes": ["Our DFT code strained the relaxed crystal, in r²SCAN."], "structure": {"origin_choice": 2, "cell": {"a": 8.469}, "sites": [["Mn", "8a", 0.125, 0.125, 0.125], ["V", "16d", 0.5, 0.5, 0.5], ["O", "32e", 0.2619, 0.2619, 0.2619]], "relaxed_in": "r²SCAN", "starting_structure": "a measured one from the Crystallography Open Database"}, "values": {"bulk_modulus_in_GPa": 177, "shear_modulus_in_GPa": 47, "Young's_modulus_in_GPa": 130}, "notes_on_the_results": {"notes": ["Elastic constants in GPa (atoms relaxed under strains of about 1%, averaged over magnetic domains): C₁₁ = 215, C₁₂ = 158, C₄₄ = 66.0.", "A polycrystal, by Hill's mean: bulk modulus 177 GPa, shear modulus 47.1 GPa, Young's modulus 130 GPa, Poisson's ratio 0.38."]}, "run_times": {"this_calculation": ["Our DFT code, r²SCAN relaxation in a fixed cell for the elastic constants, 5 runs (14 atoms, 12×12×12 k-mesh, spin-polarised): from 1.8 min (3 steps) to 16 min (7 steps) on 16 vCPUs, summing to 34 min."]}}